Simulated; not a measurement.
{"formula": "NaNbO2", "space_group": "P6_3/mmc", "property": "refractive index and optical absorption", "method": {"name": "r²SCAN by independent particles, moved to HSE06's gap, without excitons, local fields, phonons or spin–orbit coupling", "program": "dft", "known_error": "In our tests on 54 crystals with direct gaps over 1.2 eV, it missed the refractive index measured below the gap by 3% on average, while Abbe numbers were about a quarter too high, and absorption near the edge was often only half the measured."}, "notes": ["The onsets share the error of HSE06's gap. In our tests on 25 oxides of early transition metals to which it gave 2 to 4 eV, HSE06 missed the measured gap, mostly an edge of absorption, by 0.4 eV on average, and was usually too wide.", "The remaining notes are on the crystal's structure and ground state.", "The gap in r²SCAN is typically 20 to 30% too narrow, by our tests."], "values": {"refractive_index_at_long_wavelengths": 2.7, "electronic_permittivity": 7.29, "refractive_index_at_589_nm": 3.07, "refractive_index_at_589_nm_by_polarisation": {"across c": 3.46, "along c": 2.08}, "birefringence_at_long_wavelengths": 0.94, "birefringence_at_589_nm": 1.376, "abbe_number": null, "onset_of_direct_absorption_at_1_per_μm_eV": 2.41, "onset_above_band_gap_eV": 0.14, "onset_of_direct_absorption_at_10_per_μm_eV": 2.66, "direct_absorption_at_589_nm_per_μm": 0, "efficiency_of_an_ideal_solar_cell_0.5_μm_thick_by_direct_absorption_percent": 13.3}, "structure": {"cell": {"a": 2.957, "c": 11.507}, "sites": [["Na", "2a", 0, 0, 0], ["Nb", "2c", "1/3", "2/3", 0.25], ["O", "4f", "1/3", "2/3", 0.6367]], "relaxed_in": "r²SCAN", "starting_structure": "a measured one from the Crystallography Open Database"}, "ground_state": {"method": "r²SCAN", "program": "dft", "energy_above_hull_meV_per_atom": 0, "magnetic_order": "none"}, "notes_on_the_results": {"notes": ["Every transition is moved up by 0.57 eV, which makes the least direct gap 2.41 eV, as in HSE06. The band gap in HSE06 is 2.27 eV, and without phonons nothing is absorbed between the two.", "The transition across r²SCAN's least direct gap, at Γ, is allowed: its Kane energy 2|p|²/m is 2.81 eV, as a mean over polarisations (4.2 across c and 0.00 along c). That is summed over the 2 transitions within about 0.03 eV of the lowest.", "Some polarisation reaches 1 per μm at 2.41 eV, and at 2.75 eV all of them do, a spread of 0.34 eV. By axis, it is first reached at 2.41 eV across c and 2.75 eV along c.", "Up to 9 eV, the mean ε₂, smoothed, has peaks of 12 at 4.4 eV, 7.2 at 5.7 eV and 0.54 at 6.4 eV.", "The mean index rises by 0.5357 from 656 to 486 nm, for an Abbe number of 3.9, which doesn't count, since the crystal absorbs at or near those wavelengths.", "Sunlight (AM1.5G) offers 9.4 mA/cm² above the band gap of 2.27 eV, of which a film 500 nm thick on a mirror, with no reflection at its front, absorbs 7.3 by direct transitions. With only the radiative loss of a perfect absorber with that gap, a film's efficiency would be 13.3%."]}, "run_times": {"this_property": ["HSE06 single point with band energies (8 atoms, 128 k-points, bands at 3 k-points): 9 s on 16 vCPUs (AMD EPYC).", "r²SCAN single point with independent-particle optics, 2 runs (8 atoms, 300 k-points): 6 s (1 k-point for the optics, 22 empty bands) and 2.0 min (32 empty bands) on 4 vCPUs (AMD EPYC).", "Together these used 11 vCPU-minutes."]}}